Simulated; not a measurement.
{"material": "amorphous As₂₂Ge₂₁Se₅₁S₆", "family": "infrared chalcogenide glasses", "design": {"base": "Se", "second": "Ge", "second_percent": 21, "third": "As", "third_percent": 22, "fourth": "S", "fourth_percent": 6}, "nominal_atomic_percent": {"As": 22.0, "Ge": 21.0, "S": 6.0, "Se": 51.0}, "method": "One cell of this glass, which learned potentials quenched from the melt and DFT then relaxed. One cell's values scatter about the glass's. The melts were cooled under a load, which was chosen to bring six trial glasses near their measured densities. So fast a quench leaves more disorder than a real glass has, and the composition may really crystallise or unmix. VASP then calculated the cells in r²SCAN+rVV10 at one k-point, without spin. A cell counts as relaxed if no force is over 0.15 eV/Å. A learned potential proposes how the ions follow a strain or a field, and directions in which it slides are pinned. That can leave one cell's modulus a fifth too high. The moduli are Voigt's averages, an upper bound. Neighbours are counted within 0.4 Å of the sum of their covalent radii but not across four-membered rings, and their means are over the atoms. The mean bond length averages each kind of bond's median. The formation energy is from the elements' crystals and molecules, whose runs had their own cutoff and k-meshes, with no correction. The electrons' responses are plain r²SCAN's. The spectrum is of independent electrons on a finer mesh, with the empty bands raised by HSE06's shift. Tauc's line is fitted where α is 100,000 to 400,000 per cm. The index is at 1550 nm, from that spectrum alone. The index leaves out the defects' absorption, below the Tauc gap or under 0.25 eV in r²SCAN. A nearly gapless cell's index can be a fifth from the others'.", "check_against_measurements": {"summary": "Against measurements on chalcogenide films and glasses, this method's mean error, and its root-mean-square error in a change, were: density 3% low and 4% (32 cases, and 1 with no value); Young's modulus 14% low and 20% (32 cases); index 7% high and 11% (18 cases); dielectric constant κ 4% high and 24% (8 cases, and 2 with no value); Tauc gap 22% low and 29% (27 cases). Over amorphous materials of all sorts, they were 1% high and 2% for 50 bond lengths, and 1% high and 13% for 53 coordination numbers. Between like materials the Tauc gap did no better than predicting no change. There were too few cases to judge dielectric constant κ. No formation energy or thermal conductivity was compared.", "properties": {"density": {"bar": "met", "least_change_taken_as_resolved": "10%"}, "Young's modulus": {"bar": "missed, with an error in a change of 20%, against a bar of 13% and 44% for predicting no change", "least_change_taken_as_resolved": "22%"}, "refractive index": {"bar": "missed, with an error in a change of 11%, against a bar of 3.5% and 22% for predicting no change", "least_change_taken_as_resolved": "13%"}, "mean bond length": {"bar": "missed, with an error in a change of 2.7% among films, against a bar of 2% and 22% for predicting no change", "least_change_taken_as_resolved": "4%"}, "mean coordination number": {"bar": "missed, with an error in a change of 13% (15% among films), against a bar of 10% and 69% for predicting no change", "least_change_taken_as_resolved": "17%"}}, "failed": {"Tauc gap, between like materials": "an error in a change of 29%, against a bar of 9% and 24% for predicting no change"}}, "atoms_in_the_cell": {"As": 22, "Ge": 21, "S": 6, "Se": 51}, "density_g_per_cm3": 4.205, "youngs_modulus_gpa": 14.535, "mean_coordination": 2.64, "mean_bond_length_angstrom": 2.4, "formation_energy_ev_per_atom": -0.117, "static_dielectric_constant": 11.307, "refractive_index": 2.752, "tauc_gap_ev": 1.481, "bulk_modulus_gpa": 13.841, "shear_modulus_gpa": 5.485, "electronic_dielectric_constant": 7.326, "hse06_gap_between_levels_at_gamma_ev": 1.352, "failures": [], "structure_from_the_learned_potential": {"cubic_cell_side_angstrom": 14.177, "positions_angstrom": {"As": [[8.655, 5.825, 4.3], [13.16, 5.345, 4.743], [4.567, 0.176, 11.042], [3.417, 11.679, 4.49], [12.391, 3.612, 1.868], [8.446, 3.058, 2.461], [13.344, 12.966, 4.212], [5.598, 0.711, 13.289], [1.194, 13.838, 8.368], [12.441, 10.913, 5.472], [6.217, 11.148, 12.155], [3.088, 2.662, 8.943], [4.804, 9.686, 3.806], [1.214, 1.475, 10.025], [10.345, 0.85, 8.638], [0.003, 5.297, 2.42], [12.503, 1.778, 11.669], [6.998, 6.612, 7.829], [14.063, 1.901, 2.584], [9.897, 7.969, 4.793], [4.33, 6.831, 7.757], [11.841, 14.166, 2.617]], "Ge": [[1.565, 5.141, 7.477], [9.489, 13.572, 2.753], [0.191, 7.777, 11.681], [13.324, 9.357, 3.773], [1.546, 9.901, 1.21], [12.624, 13.024, 0.501], [4.137, 0.382, 5.999], [7.883, 10.483, 3.747], [7.438, 0.934, 7.395], [12.214, 4.886, 12.213], [8.213, 12.166, 9.226], [5.971, 5.736, 1.823], [0.678, 1.203, 6.543], [8.28, 8.579, 10.602], [2.929, 9.965, 12.045], [10.92, 8.044, 12.05], [2.595, 13.601, 0.187], [3.197, 6.927, 13.958], [1.362, 8.796, 6.36], [8.853, 0.446, 13.58], [6.287, 6.212, 12.343]], "S": [[7.559, 12.755, 11.298], [5.068, 13.207, 4.482], [8.95, 12.709, 0.795], [10.327, 12.759, 8.903], [1.213, 8.539, 4.134], [6.159, 7.911, 10.878]], "Se": [[11.941, 7.271, 3.613], [2.062, 8.452, 10.429], [3.656, 9.069, 6.902], [12.764, 9.498, 11.926], [0.189, 7.109, 7.554], [10.06, 7.121, 10.04], [13.197, 10.161, 1.609], [6.758, 12.848, 7.498], [10.793, 3.376, 11.062], [7.575, 4.589, 11.218], [13.654, 3.316, 13.228], [6.426, 4.686, 9.155], [9.543, 1.182, 6.357], [11.198, 6.368, 13.734], [3.439, 5.38, 6.041], [9.305, 8.909, 2.692], [2.223, 14.109, 11.576], [0.297, 0.624, 0.529], [9.756, 2.409, 0.598], [5.685, 2.169, 6.393], [9.199, 12.174, 4.672], [2.373, 4.825, 9.664], [8.219, 1.535, 9.564], [4.119, 5.286, 12.552], [3.648, 6.338, 2.019], [5.348, 12.567, 13.92], [1.658, 3.595, 2.393], [8.248, 5.009, 6.501], [11.548, 3.699, 4.196], [0.816, 6.971, 13.856], [3.529, 13.42, 8.022], [4.262, 9.04, 13.786], [7.813, 0.967, 3.441], [3.864, 1.482, 0.545], [14.085, 3.445, 7.023], [6.453, 6.707, 3.917], [11.255, 14.156, 12.745], [4.718, 2.502, 10.639], [7.252, 6.941, 0.207], [12.717, 0.333, 5.946], [6.188, 10.848, 2.185], [4.379, 11.12, 10.569], [6.521, 9.743, 5.536], [2.303, 12.115, 2.369], [0.158, 10.766, 6.969], [8.039, 9.893, 8.648], [1.186, 11.079, 13.162], [6.148, 3.391, 1.681], [2.294, 1.287, 4.838], [13.283, 6.048, 10.453], [9.144, 9.522, 12.6]]}}, "structure_relaxed_by_dft": {"cubic_cell_side_angstrom": 14.292, "positions_angstrom": {"As": [[8.697, 5.871, 4.297], [13.164, 5.402, 4.842], [4.561, 0.19, 11.054], [3.44, 11.761, 4.577], [12.489, 3.732, 1.853], [8.539, 3.012, 2.506], [13.467, 13.054, 4.25], [5.614, 0.674, 13.324], [1.164, 14.017, 8.383], [12.583, 10.993, 5.539], [6.24, 11.261, 12.22], [3.135, 2.665, 9.028], [4.842, 9.787, 3.84], [1.207, 1.513, 10.093], [10.388, 0.843, 8.685], [0.016, 5.38, 2.521], [12.66, 1.749, 11.861], [7.008, 6.655, 7.872], [14.149, 2.015, 2.642], [9.987, 8.015, 4.775], [4.349, 6.86, 7.831], [11.952, 0.015, 2.695]], "Ge": [[1.588, 5.154, 7.492], [9.614, 13.639, 2.81], [0.204, 7.824, 11.843], [13.461, 9.416, 3.808], [1.596, 10.032, 1.258], [12.776, 13.12, 0.593], [4.15, 0.382, 6.031], [7.967, 10.589, 3.793], [7.466, 0.904, 7.429], [12.352, 4.924, 12.336], [8.228, 12.271, 9.306], [6.039, 5.76, 1.764], [0.691, 1.249, 6.535], [8.353, 8.672, 10.713], [2.917, 10.067, 12.168], [11.016, 8.11, 12.17], [2.572, 13.713, 0.173], [3.267, 7.008, 14.052], [1.421, 8.845, 6.379], [8.944, 0.33, 13.762], [6.339, 6.276, 12.394]], "S": [[7.549, 12.918, 11.357], [5.105, 13.275, 4.565], [9.097, 12.688, 0.89], [10.35, 12.858, 9.001], [1.234, 8.565, 4.162], [6.219, 7.997, 10.947]], "Se": [[12.034, 7.332, 3.573], [2.041, 8.543, 10.552], [3.728, 9.115, 6.927], [12.885, 9.544, 12.136], [0.276, 7.164, 7.615], [10.141, 7.214, 10.141], [13.346, 10.355, 1.681], [6.796, 12.925, 7.541], [10.958, 3.35, 11.224], [7.642, 4.655, 11.231], [13.797, 3.364, 13.381], [6.424, 4.707, 9.222], [9.588, 1.172, 6.398], [11.288, 6.401, 13.844], [3.524, 5.389, 6.106], [9.399, 9.014, 2.708], [2.2, 14.258, 11.641], [0.293, 0.653, 0.599], [9.927, 2.251, 0.736], [5.711, 2.159, 6.457], [9.334, 12.248, 4.738], [2.339, 4.838, 9.701], [8.26, 1.555, 9.591], [4.158, 5.375, 12.599], [3.722, 6.385, 1.996], [5.452, 12.651, 14.035], [1.658, 3.666, 2.336], [8.149, 5.03, 6.486], [11.58, 3.754, 4.166], [0.874, 7.021, 14.01], [3.488, 13.525, 8.02], [4.298, 9.155, 13.885], [7.893, 0.91, 3.471], [3.904, 1.462, 0.457], [14.182, 3.496, 7.003], [6.556, 6.823, 3.819], [11.374, 14.246, 12.889], [4.678, 2.555, 10.831], [7.278, 7.016, 0.15], [12.841, 0.33, 5.986], [6.265, 10.991, 2.249], [4.335, 11.292, 10.694], [6.577, 9.811, 5.556], [2.38, 12.229, 2.42], [0.212, 10.81, 7.006], [7.998, 9.988, 8.773], [1.148, 11.134, 13.284], [6.258, 3.418, 1.628], [2.36, 1.412, 4.876], [13.392, 6.126, 10.575], [9.225, 9.602, 12.712]]}}, "run_times": ["melt and quench on a learned NEP in LAMMPS, and an anneal on PET-MAD-S 1.6, 6 runs (100 atoms): 971 to 1,393 s each on 4 vCPUs (AMD EPYC).", "r²SCAN+rVV10 relaxation in VASP, 6 runs (100 atoms): 366 to 2,819 s each on 16 vCPUs (AMD EPYC, Intel Xeon).", "r²SCAN response to a field in VASP, 4 runs (100 atoms): 2,347 to 2,617 s each on 16 vCPUs (AMD EPYC, Intel Xeon).", "r²SCAN+rVV10 force constants in VASP, 4 runs (100 atoms): 588 to 1,333 s each on 16 vCPUs (AMD EPYC).", "r²SCAN+rVV10 elastic constants in VASP, 6 runs (100 atoms): 796 to 1,674 s each on 16 vCPUs (AMD EPYC).", "HSE06 levels in VASP, 4 runs (100 atoms): 216 to 333 s each on 16 vCPUs (AMD EPYC).", "r²SCAN optical spectrum in VASP, 4 runs (100 atoms): 454 to 892 s each on 16 vCPUs (AMD EPYC, Intel Xeon)."]}